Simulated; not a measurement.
{"formula": "KAuCl4", "space_group": "P2_1/c", "property": "electric field gradients and quadrupole couplings", "method": {"name": "r²SCAN+rVV10", "program": "dft", "known_error": "These runs use's own PAW data, which differ from the ground state's."}, "notes": ["The gradients are for atoms at rest. Vzz is the tensor's principal value of largest size. A coupling is the size of eQVzz/h, for the isotope's tabulated quadrupole moment Q (Stone, IAEA, INDC(NDS)-0833, 2021). A site's number counts its element's sites in the structure's order.", "Spin–orbit coupling is left out, which can move the gradients at and beside Au. In our tests it moved some heavy elements' by next to nothing, and Bi's in Bi₂Se₃ by over half.", "The remaining notes are on the crystal's structure and ground state.", "In our tests on compounds of Rh, Ir, Pd, Pt or Au with oxygen or a halogen, the gap in r²SCAN+rVV10 was typically 30 to 50% narrower than HSE06's, which may itself be too wide."], "caution": "Some of these results are doubtful; see the notes after them.", "structure": {"cell": {"a": 8.536, "b": 6.308, "c": 12.075, "beta": 96.06}, "sites": [["K", "4e", 0.2085, 0.0503, 0.6816], ["Au", "2a", 0, 0, 0], ["Au", "2b", 0.5, 0, 0], ["Cl", "4e", 0.0995, 0.5492, 0.6831], ["Cl", "4e", 0.1334, 0.7035, 0.9512], ["Cl", "4e", 0.3276, 0.2415, 0.4286], ["Cl", "4e", 0.492, 0.6589, 0.3281]], "relaxed_in": "r²SCAN+rVV10", "starting_structure": "a calculated one from the Materials Project"}, "values": {"sites": {"K": {"Vzz_1e21_V_per_m2": -0.79, "asymmetry": 0.31, "isotope": "39K", "quadrupole_coupling_size_MHz": 1.15, "highest_NQR_line_MHz": 0.584}, "Au1": {"Vzz_1e21_V_per_m2": 1.32, "asymmetry": 0.89, "Vzz_axis": "at 76° to its shortest bond (to Cl)", "isotope": "197Au", "quadrupole_coupling_size_MHz": 17.5, "highest_NQR_line_MHz": 9.84}, "Au2": {"Vzz_1e21_V_per_m2": -1.73, "asymmetry": 0.81, "Vzz_axis": "at 15° to its shortest bond (to Cl)", "isotope": "197Au", "quadrupole_coupling_size_MHz": 22.8, "highest_NQR_line_MHz": 12.6}, "Cl1": {"Vzz_1e21_V_per_m2": 27.7, "asymmetry": 0.07, "isotope": "35Cl", "quadrupole_coupling_size_MHz": 54.8, "highest_NQR_line_MHz": 27.4}, "Cl2": {"Vzz_1e21_V_per_m2": 28.2, "asymmetry": 0.05, "isotope": "35Cl", "quadrupole_coupling_size_MHz": 55.7, "highest_NQR_line_MHz": 27.9}, "Cl3": {"Vzz_1e21_V_per_m2": 28.0, "asymmetry": 0.06, "isotope": "35Cl", "quadrupole_coupling_size_MHz": 55.3, "highest_NQR_line_MHz": 27.7}, "Cl4": {"Vzz_1e21_V_per_m2": 28.8, "asymmetry": 0.06, "isotope": "35Cl", "quadrupole_coupling_size_MHz": 57.0, "highest_NQR_line_MHz": 28.5}}}, "ground_state": {"method": "r²SCAN+rVV10", "program": "dft", "energy_above_hull_meV_per_atom": 0, "magnetic_order": "none"}, "notes_on_the_results": {"notes": ["By Löwdin's projections in the DFT code, Au1's d orbitals hold 9.24 electrons, and dxy + dx²−y² − (dxz + dyz)/2 − dz² is +0.19, with z along the axis of Vzz; Au2's d orbitals hold 9.23 electrons, and dxy + dx²−y² − (dxz + dyz)/2 − dz² is +0.30, with z along the axis of Vzz. These counts move charge from anions to cations, so they compare only between sites with like neighbours, and to about 0.03 electron. A positive imbalance makes Vzz more positive, but uneven p orbitals, which aren't counted, often outweigh it.", "The gradient at Au1 and Au2 is less sure than the known error says. Those of linear gold(I) were 11 to 38% too small, and those of square-planar gold(III) up to 1.9 mm/s off, most of all where the measured one is near zero.", "Where the asymmetry is near 1, Vzz's sign and axis say little.", "The remaining notes are on the crystal's structure and ground state.", "The crystal's relaxation began in space group Pc with 24 atoms in the primitive cell, and ended within 0.03 Å of the higher symmetry of space group P2_1/c."]}, "run_times": {"this_property": ["r²SCAN+rVV10 single point with electric field gradients (24 atoms, 60 k-points): 92 s on 4 vCPUs (Intel Xeon).", "r²SCAN+rVV10 single point (24 atoms, 60 k-points): 27 s on 16 vCPUs (AMD EPYC).", "Together these used 13 vCPU-minutes."]}}